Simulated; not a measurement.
{"formula": "BaAuGa", "space_group": "P2_13", "property": "Bader charges", "method": {"name": "r²SCAN, with Bader's analysis of the density", "program": "our DFT code", "known_error": "In our tests on over 100 crystals, our DFT code's and VASP's mean charges of an element differed by 0.01 e in the median, and by about 0.3 e at most, in perchlorates, where our DFT code's match a calculation with all the electrons."}, "notes": ["A Bader charge is not an oxidation state: in a salt it's usually smaller, and in an alloy it also counts how the atoms share the space.", "Our own script averages the atoms' charges, and gives any maximum of the density on a bond between two like atoms of a non-metal or metalloid to those atoms.", "Electrons between the atoms, as in an electride, count as an atom's unless the density has a maximum there.", "The values leave out spin–orbit coupling."], "structure": {"cell": {"a": 6.97}, "sites": [["Ba", "4a", 0.113, 0.113, 0.113], ["Au", "4a", 0.8362, 0.8362, 0.8362], ["Ga", "4a", 0.4122, 0.4122, 0.4122]], "relaxed_in": "r²SCAN", "starting_structure": "a calculated one from the Materials Cloud three-dimensional crystals database, as copied in the data set Massive Atomic Diversity"}, "values": {"mean_charges_e": {"Ba": 1.26, "Au": -1.28, "Ga": 0.02}, "mean_basin_volumes_Å3": {"Ba": 29.4, "Au": 32.7, "Ga": 22.5}}, "ground_state": {"method": "r²SCAN", "program": "our DFT code", "energy_above_hull_meV_per_atom": 0, "magnetic_order": "none"}, "run_times": {"this_property": ["Our DFT code, r²SCAN single point with Bader charges (12 atoms, 250 k-points): 38 s on 4 vCPUs (Intel Xeon)."]}}